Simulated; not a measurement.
{"formula": "ZrPtGe", "space_group": "F-43m", "property": "second-order optical susceptibility", "method": {"name": "r²SCAN perturbation theory to third order, for the electrons at low frequency with the ions held", "program": "The DFT code, with our own scripts for the figures over directions", "known_error": "In our tests on CdTe, ZnGeP₂, GaAs and ZnO, whose gaps in r²SCAN are under 1.5 eV, the largest entries were 1.2, 1.2, 1.35 and 3.2 times those measured with infrared light (ZnO's by Zu et al., arXiv:2304.14532), and a smaller entry was far rougher."}, "notes": ["The response has local fields but no excitons, and keeps r²SCAN's own gap, which is about 1.4 eV on its k-mesh, though a mesh can miss the band edges.", "d is half of χ⁽²⁾, in Voigt's notation with x, y and z along a, b and c. Symmetry, and Kleinman's at low frequency, gives the entries that aren't listed, and all change sign in the inverted crystal.", "A powder's d is Kurtz and Perry's root mean square over orientations, which ignores phase matching. The largest d is a size, without its sign.", "A direction in square brackets is a lattice vector's.", "The values leave out spin–orbit coupling.", "The remaining notes are on the crystal's structure and ground state.", "In an intermetallic compound, boride, carbide or silicide of a transition metal, the gap in r²SCAN can be too wide as well as too narrow.", "With spin–orbit coupling a gap in r²SCAN is usually too narrow, so it needn't be nearer the real one than the gap without."], "structure": {"cell": {"a": 6.17}, "sites": [["Zr", "4a", 0, 0, 0], ["Pt", "4c", 0.25, 0.25, 0.25], ["Ge", "4b", 0.5, 0.5, 0.5]], "relaxed_in": "r²SCAN", "starting_structure": "a calculated one from the Alexandria database"}, "values": {"powder_d_pm_per_V": 93.4, "largest_d_with_pump_and_harmonic_polarised_alike_pm_per_V": 128, "light_polarised_for_that_d": "along [111]", "d_pm_per_V": {"d14": -110}, "refractive_index": 3.98, "miller_ratio_pm_per_V": 0.029}, "ground_state": {"method": "r²SCAN", "program": "dft", "energy_above_hull_meV_per_atom": 0, "magnetic_order": "none"}, "notes_on_the_results": {"notes": ["Miller's ratio is the powder's d over the cube of the mean linear susceptibility. The run bounds its own numerical error at 0.02 pm/V in an entry of d."]}, "run_times": {"this_property": ["r²SCAN DFPT Raman tensors and χ⁽²⁾ with their ground state (3 atoms, 6×6×6 k-mesh, 9×9×9 k-mesh for the density and further k-points of its own for the field's response): 19 s on 16 vCPUs (Intel Xeon)."]}}